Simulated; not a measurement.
{"formula": "ScCuAg", "space_group": "P4/mmm", "property": "relaxed structure and formation energy", "method": {"name": "r²SCAN", "program": "dft", "known_error": "On alloys and other crystals with few anions or none in our tests, it missed measured formation enthalpies by 0.05 eV per atom and volumes by 1.5% on average. Its competing phases and elements may have used any of our builds. Put on one zero, their energies agreed within 0.13 meV per atom in nine of ten, but about one magnetic run in fifty ended in another state."}, "notes": ["A learned potential took the relaxation's first steps, and DFT finished it. No distortion of lower symmetry was looked for, except any that an order of spins or orbitals brings, so the crystal may be unstable against one.", "The hull is built from a list of measured and predicted phases of these elements, in the same method. Most of those were relaxed by a learned potential and then loosely by DFT, which in a few left the potential's cell as it was.", "In our tests the cohesive energies of 22 transition metals missed by 0.4 eV per atom on average, and a compound carries its elements' errors in proportion.", "The states at the Fermi level are averaged over about 0.1 eV.", "A label such as Sc1 counts that element's sites, in the structure's order.", "The formation energy is relative to hcp Sc (ferromagnetic in r²SCAN, unlike the real metal; the moments lower that metal by about 40 meV per Sc atom), fcc Cu and fcc Ag.", "Our list of phases has no other structure of this formula, so none was compared."], "values": {"formation_energy_eV_per_atom": -0.24, "energy_above_hull_meV_per_atom": 29, "cohesive_energy_eV_per_atom": 3.84, "band_gap_eV": 0.0, "states_at_fermi_level_per_eV_per_atom": 0.35, "unenhanced_sommerfeld_coefficient_mJ_per_K2_per_mol_of_atoms": 0.83, "density_g_per_cm3": 7.16, "volume_Å3_per_atom": 16.73, "magnetic_order": "none", "dimensions_of_bonding": 3, "is_polar": false, "nearest_neighbours_Å": {"Cu–Cu": 2.75, "Sc–Cu": 2.77, "Sc–Ag": 2.78}, "neighbours": {"Sc1": "8 Ag at 2.86 Å, 2 Cu at 2.95 Å and 4 Sc at 3.41 Å", "Sc2": "8 Cu at 2.77 Å, 2 Ag at 2.78 Å and 4 Sc at 3.41 Å", "Cu": "1 Cu at 2.75 Å, 5 Sc (4 at 2.77 and 1 at 2.95 Å) and 4 Ag at 2.79 Å", "Ag": "5 Sc (1 at 2.78 and 4 at 2.86 Å), 4 Cu at 2.79 Å and 1 Ag at 3.09 Å"}, "lowest_mixture_of_other_formulas": [{"formula": "ScAg2", "space_group": "I4/mmm", "share_of_atoms": 0.5, "formation_energy_eV_per_atom": -0.292, "structure_is_from": "the Materials Project"}, {"formula": "ScCu2", "space_group": "I4/mmm", "share_of_atoms": 0.5, "formation_energy_eV_per_atom": -0.245, "structure_is_from": "the Materials Project"}], "energy_above_that_mixture_meV_per_atom": 29}, "structure": {"cell": {"a": 3.406, "c": 8.655}, "sites": [["Sc", "1a", 0, 0, 0], ["Sc", "1d", 0.5, 0.5, 0.5], ["Cu", "2g", 0, 0, 0.3412], ["Ag", "2h", 0.5, 0.5, 0.1784]], "relaxed_in": "r²SCAN", "before_relaxation": {"source": "a calculated one from the Open Quantum Materials Database", "space_group": "P4/mmm", "cell": {"a": 3.429, "c": 8.697}, "sites": [["Sc", "1a", 0, 0, 0], ["Sc", "1d", 0.5, 0.5, 0.5], ["Cu", "2g", 0, 0, 0.3403], ["Ag", "2h", 0.5, 0.5, 0.1775]]}}, "notes_on_the_results": {"notes": ["No lower state came from starting with parallel spins."]}, "run_times": {"relaxation_and_ground_state": ["The learned potential PET-MAD, first guess at the structure, which DFT may not use (6 atoms): 10 s on 4 vCPUs (AMD EPYC).", "r²SCAN single point, 5 runs (6 atoms): from 5 s (300 k-points, light settings) to 13 s (800 k-points) on 4 vCPUs (Intel Xeon), summing to 43 s.", "r²SCAN relaxation (6 atoms, 384 k-points, 6 steps): 13 s on 4 vCPUs (Intel Xeon).", "r²SCAN relaxation (6 atoms, 800 k-points, 4 steps): 4 s on 16 vCPUs (AMD EPYC).", "r²SCAN single point with band energies (6 atoms, 432 k-points, bands at 205 k-points): 19 s on 4 vCPUs (Intel Xeon).", "Together these used 6.7 vCPU-minutes."]}}